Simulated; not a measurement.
{"formula": "Ti4InGaC2", "space_group": "P-6m2", "property": "electric field gradients and quadrupole couplings", "method": {"name": "r²SCAN", "program": "dft", "known_error": "In our tests on 74 crystals, 83 quadrupole couplings of various elements lay typically 10% from the measured ones, and within 25% four times in five, though small ones can be far off."}, "notes": ["The gradients are for atoms at rest. Vzz is the tensor's principal value of largest size. A coupling is the size of eQVzz/h, for the isotope's tabulated quadrupole moment Q (Stone, IAEA, INDC(NDS)-0833, 2021). A site's number counts its element's sites in the structure's order.", "Spin–orbit coupling is left out, which can move the gradients at and beside In. In our tests it moved some heavy elements' by next to nothing, and Bi's in Bi₂Se₃ by over half."], "caution": "Some of these results are doubtful; see the notes after them.", "values": {"sites": {"Ti1": {"Vzz_1e21_V_per_m2": 1.92, "asymmetry": 0.0, "isotope": "49Ti", "quadrupole_coupling_size_MHz": 11.5, "highest_NQR_line_MHz": 2.46}, "Ti2": {"Vzz_1e21_V_per_m2": 2.91, "asymmetry": 0.0, "isotope": "49Ti", "quadrupole_coupling_size_MHz": 17.4, "highest_NQR_line_MHz": 3.72}, "In": {"Vzz_1e21_V_per_m2": -23.4, "asymmetry": 0.0, "isotope": "115In", "quadrupole_coupling_size_MHz": 437, "highest_NQR_line_MHz": 72.8}, "Ga": {"Vzz_1e21_V_per_m2": -16.1, "asymmetry": 0.0, "Vzz_axis": "along c", "isotope": "69Ga", "quadrupole_coupling_size_MHz": 66.6, "highest_NQR_line_MHz": 33.3}, "C": {"Vzz_1e21_V_per_m2": 0.24, "asymmetry": 0.0}}}, "structure": {"cell": {"a": 3.101, "c": 13.749}, "sites": [["Ti", "2g", 0, 0, 0.3408], ["Ti", "2h", "1/3", "2/3", 0.177], ["In", "1a", 0, 0, 0], ["Ga", "1d", "1/3", "2/3", 0.5], ["C", "2i", "2/3", "1/3", 0.258]], "relaxed_in": "r²SCAN", "starting_structure": "a calculated one from the Open Quantum Materials Database"}, "ground_state": {"method": "r²SCAN", "program": "dft", "energy_above_hull_meV_per_atom": 4, "magnetic_order": "none"}, "notes_on_the_results": {"notes": ["By Löwdin's projections, Ga's p orbital along the axis of Vzz holds 1.09 electrons, and the two across it 0.65 each on average. These counts move charge from anions to cations, so they compare only between sites with like neighbours, and to about 0.03 electron. In our tests such counts followed large changes of a gradient, but not always those of about 10%.", "At Ti1, Ti2, In and C, a coarser mesh of k-points may change the gradient by up to a quarter, or by 0.04 × 10²¹ V/m² where it is small."]}, "run_times": {"this_property": ["r²SCAN single point with electric field gradients (8 atoms, 4,056 k-points): 16 s on 16 vCPUs (AMD EPYC).", "r²SCAN single point with electric field gradients (8 atoms, 2,000 k-points): 25 s on 4 vCPUs (AMD EPYC).", "r²SCAN single point (8 atoms, 1,024 k-points): 26 s on 4 vCPUs (AMD EPYC).", "Together these used 7.7 vCPU-minutes."]}}